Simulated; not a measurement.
{"formula": "AgPdF4", "space_group": "C2/m", "property": "refractive index and optical absorption", "method": {"name": "r²SCAN by independent particles, moved to HSE06's gap, without excitons, local fields, phonons or spin–orbit coupling", "program": "dft", "known_error": "We have no test on magnets, and in our tests on 54 other crystals with direct gaps over 1.2 eV, it missed the refractive index measured below the gap by 3% on average."}, "notes": ["The onsets share the error of HSE06's gap. In our one test on a magnet of a 4d or 5d metal HSE06's gap was about 2 eV wider than the measured one, and in 44 magnetic insulators of 3d metals it missed by 0.7 eV on average.", "The remaining notes are on the crystal's structure and ground state.", "r²SCAN can choose the wrong magnetic order, or give one to a crystal that really has none."], "caution": "Some of these results are doubtful; see the notes after them.", "values": {"refractive_index_at_long_wavelengths": 2.37, "electronic_permittivity": 5.6, "refractive_index_at_589_nm": 3.75, "refractive_index_at_589_nm_by_polarisation": {"at 10° from c": 2.6, "at 12° from a": 3.69, "at 6° from b": 4.68}, "birefringence_at_long_wavelengths": 0.488, "birefringence_at_589_nm": 2.074, "abbe_number": null, "onset_of_direct_absorption_at_1_per_μm_eV": 1.6, "onset_above_band_gap_eV": 0.06, "onset_of_direct_absorption_at_10_per_μm_eV": 2.0, "direct_absorption_at_589_nm_per_μm": 15, "efficiency_of_an_ideal_solar_cell_0.5_μm_thick_by_direct_absorption_percent": 29.4}, "structure": {"cell": {"a": 7.302, "b": 7.211, "c": 3.362, "beta": 91.05}, "sites": [["Ag", "2a", 0, 0, 0], ["Pd", "2d", 0, 0.5, 0.5], ["F", "4h", 0, 0.2284, 0.5], ["F", "4i", 0.324, 0, 0.0283]], "relaxed_in": "r²SCAN", "starting_structure": "a calculated one, made by putting other elements into a structure from the Materials Project or the Crystallography Open Database and relaxing it with the learned potential PET-OMat"}, "ground_state": {"method": "r²SCAN", "program": "dft", "energy_above_hull_meV_per_atom": 31, "magnetic_order": "antiferromagnetic"}, "notes_on_the_results": {"notes": ["Every transition is moved up by 1.07 eV, which makes the least direct gap 1.53 eV, as in HSE06. That is also its band gap.", "The transition across r²SCAN's least direct gap is forbidden or nearly so: its Kane energy 2|p|²/m is under 0.01 eV. No transition at that point up to 3.0 eV higher has a mean Kane energy of 1 eV.", "The polarisations' onsets lie close together: their spread, from where one reaches 1 per μm to where all do, is 0.01 eV.", "Up to 9 eV, the mean ε₂, smoothed, has peaks of 12 at 2.3 eV, 7.3 at 3.0 eV and 3.1 at 7.1 eV.", "Light of 589 nm lies above the direct gap, so the index there is the real part of a complex one, which we haven't tested and which can change fast with the wavelength. The mean index doesn't rise from 656 nm to 486, where it is 3.19 and 2.01, so it has no Abbe number.", "Sunlight (AM1.5G) offers 27.9 mA/cm² above the band gap of 1.53 eV, of which a film 500 nm thick on a mirror, with no reflection at its front, absorbs 25.8. With only the radiative loss of a perfect absorber with that gap, a film's efficiency would be 29.4%. That is as uncertain as the absorption near the edge.", "The shift exceeds the gap that it corrects, so the strength of the absorption near the edge is uncertain. Where that absorption is strong, the index is uncertain too, even at long wavelengths. In a magnet one shift for all transitions is crude, and those within an ion's own shell, which colour many such crystals, are missing. Its magnetic order, with its orbitals, has less symmetry than the given structure, and so adds to any difference between polarisations. Domains, or warmth, would average that part out.", "The remaining notes are on the crystal's structure and ground state.", "Another structure of this formula, one from Alexandria in space group P2_1/c, lies 19 meV per atom below the crystal.", "Without a U, the gap in r²SCAN of a compound with moments on an open d shell can be several times too narrow."]}, "run_times": {"this_property": ["HSE06 single point with band energies (12 atoms, 36 k-points, bands at 7 k-points, spin-polarised): 32 s on 16 vCPUs (AMD EPYC).", "r²SCAN single point with independent-particle optics, 2 runs (12 atoms, 216 k-points, spin-polarised): 52 s (1 k-point for the optics, 25 empty bands) and 4.6 min (48 empty bands) on 16 vCPUs (AMD EPYC).", "Together these used 96 vCPU-minutes."]}}